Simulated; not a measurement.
{"formula": "RbSrFeBr5", "space_group": "C2/c", "property": "electric field gradients and quadrupole couplings", "method": {"name": "r²SCAN+U+rVV10 (U = 2.5 eV on Fe)", "program": "dft", "known_error": "In our tests on 74 crystals, none a known magnet or with a U, 83 quadrupole couplings lay typically 10% from the measured ones, but small ones can be far off, and in four salts with nearly degenerate d orbitals Fe's Mössbauer splittings were mostly 1.6 to 3 times too large."}, "notes": ["The gradients are for atoms at rest. Vzz is the tensor's principal value of largest size. A coupling is the size of eQVzz/h, for the isotope's tabulated quadrupole moment Q (Stone, IAEA, INDC(NDS)-0833, 2021). A site's number counts its element's sites in the structure's order.", "The gradients are those of the magnetic state, whose order, uneven filling of the orbitals or slight distortion can give a site a gradient or an asymmetry that the structure's symmetry forbids. Where it makes a site's atoms differ, the largest is given. An NQR line leaves out the hyperfine field of that order, which would split it.", "The remaining notes are on the crystal's structure and ground state.", "In our tests on five chlorides and bromides, the gap in r²SCAN with a U was up to 1.5 eV too narrow.", "r²SCAN+U+rVV10 can choose the wrong magnetic order, or give one to a crystal that really has none."], "caution": "The crystal's structure or ground state is in some doubt; see the notes after the results.", "values": {"sites": {"Rb": {"Vzz_1e21_V_per_m2": 3.99, "asymmetry": 0.47, "isotope": "87Rb", "quadrupole_coupling_size_MHz": 12.9, "highest_NQR_line_MHz": 6.68}, "Sr": {"Vzz_1e21_V_per_m2": -5.96, "asymmetry": 0.2, "isotope": "87Sr", "quadrupole_coupling_size_MHz": 43.9, "highest_NQR_line_MHz": 7.3}, "Fe": {"Vzz_1e21_V_per_m2": 18.6, "asymmetry": 0.07}, "Br1": {"Vzz_1e21_V_per_m2": -4.16, "asymmetry": 0.64, "Vzz_axis": "at 86° to its shortest bond (to Sr)", "isotope": "79Br", "quadrupole_coupling_size_MHz": 31.0, "highest_NQR_line_MHz": 16.5}, "Br2": {"Vzz_1e21_V_per_m2": 16.7, "asymmetry": 0.13, "Vzz_axis": "towards a neighbouring Fe", "isotope": "79Br", "quadrupole_coupling_size_MHz": 125, "highest_NQR_line_MHz": 62.5}, "Br3": {"Vzz_1e21_V_per_m2": 16.5, "asymmetry": 0.23, "Vzz_axis": "towards a neighbouring Fe", "isotope": "79Br", "quadrupole_coupling_size_MHz": 123, "highest_NQR_line_MHz": 62.3}}}, "structure": {"cell": {"a": 9.471, "b": 12.898, "c": 10.378, "beta": 112.28}, "sites": [["Rb", "4e", 0, 0.3571, 0.25], ["Sr", "4a", 0, 0, 0], ["Fe", "4e", 0, 0.6827, 0.25], ["Br", "4e", 0, 0.1018, 0.25], ["Br", "8f", 0.1265, 0.2118, 0.6275], ["Br", "8f", 0.17, 0.4269, 0.9442]], "relaxed_in": "r²SCAN+U+rVV10 (U = 2.5 eV on Fe)", "starting_structure": "a calculated one from the Alexandria database"}, "ground_state": {"method": "r²SCAN+U+rVV10", "program": "dft", "energy_above_hull_meV_per_atom": 79, "magnetic_order": "antiferromagnetic", "kind_of_order_is_decided_in_this_method": false}, "notes_on_the_results": {"notes": ["By Löwdin's projections, Br1's p orbital along the axis of Vzz holds 1.87 electrons, and the two across it 1.83 each on average; Br2's p orbital along the axis of Vzz holds 1.78 electrons, and the two across it 1.90 each on average; Br3's p orbital along the axis of Vzz holds 1.78 electrons, and the two across it 1.91 each on average. These counts move charge from anions to cations, so they compare only between sites with like neighbours, and to about 0.03 electron. In our tests an imbalance of under 0.2 electron followed the gradient poorly.", "The remaining notes are on the crystal's structure and ground state.", "The magnetic order is undecided, since the lowest states are too close to rank with confidence.", "The electrons with a U may settle in several states, and this is the lowest that a search found in this cell."]}, "run_times": {"this_property": ["r²SCAN+U+rVV10 single point with electric field gradients (32 atoms, 48 k-points, spin-polarised): 1.9 min on 16 vCPUs (Intel Xeon).", "r²SCAN+U+rVV10 single point (32 atoms, 48 k-points, spin-polarised): 1.9 min on 16 vCPUs (Intel Xeon).", "Together these used 62 vCPU-minutes."]}}